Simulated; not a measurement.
{"formula": "YMg2", "space_group": "Fd-3m", "property": "plasma frequency and Fermi velocity", "method": {"name": "r²SCAN", "program": "The DFT code and BoltzTraP2 26.3.1", "known_error": "In our tests on 28 metals, its plasma frequencies missed the measured ones by 13% in the median and were mostly too high, most of all in the magnets Fe and FeSn, at 1.7 and 2.6 times the measured."}, "notes": ["BoltzTraP2 interpolated the bands from 752 irreducible k-points. The sums over the Fermi surface are at 300 K, without spin–orbit coupling. The plasma frequency is Drude's, unscreened. All electrons are taken to have one mean free path λ, which isn't calculated. Correlations that make electrons heavier are left out."], "values": {"plasma_frequency_eV": 3.77, "rms_fermi_velocity_1e5_m_per_s": 3.73, "resistivity_times_mean_free_path_1e-16_ohm_m2": 13.6}, "structure": {"origin_choice": 2, "cell": {"a": 8.55}, "sites": [["Y", "8a", 0.125, 0.125, 0.125], ["Mg", "16d", 0.5, 0.5, 0.5]], "relaxed_in": "r²SCAN", "starting_structure": "a calculated one from the Open Quantum Materials Database"}, "ground_state": {"method": "r²SCAN", "program": "dft", "energy_above_hull_meV_per_atom": 0, "magnetic_order": "none"}, "notes_on_the_results": {"notes": ["On their own k-mesh, these sums have 1.02 states per eV and atom at the Fermi level."]}, "run_times": {"this_property": ["r²SCAN single point with band energies, 3 runs (6 atoms, 7×7×7 k-mesh): from 7 s (bands at 29 k-points) to 8 s (bands at 56 k-points) on 4 vCPUs (AMD EPYC), summing to 22 s.", "r²SCAN single point with band energies, 6 runs (6 atoms, 7×7×7 k-mesh): from 7 s (bands at 320 k-points) to 12 s (bands at 752 k-points) on 16 vCPUs (AMD EPYC), summing to 49 s.", "BoltzTraP2, band interpolation and Boltzmann transport, 5 runs (6 atoms, 5 bands): from 4 s (29 irreducible k-points) to 12 s (752 irreducible k-points) on 4 vCPUs (AMD EPYC), summing to 33 s.", "Together these used 17 vCPU-minutes."]}}